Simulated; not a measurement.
{"formula": "IrSb2", "space_group": "P2_1/c", "property": "point defect", "of": {"defect": "Sb vacancy", "site": ["Sb", "4e", 0.3505, 0.1338, 0.6223]}, "method": {"name": "HSE06 supercell at one k-point, with the atoms held where r²SCAN left them after a search in PBEsol, and corrected for its size", "program": "VASP 6.6.1, with our DFT code for the band gap and the permittivities, our DFT code for the step to the valence-band top, our DFT code for the search for higher spins, and pydefect 0.10.1 for the correction", "known_error": "This sort of defect wasn't checked systematically, but donors' levels deeper than 0.1 eV were 0.3 eV from measured ones on average, and anion vacancies' 0.5 eV. Any check of this hybrid's levels against measurement, here or in the notes, used r²SCAN's step from the supercell's highest filled level to the valence-band top. None was repeated with the hybrid's own step, which is used here. That step is calculated in our DFT code, and is taken to be the same in VASP."}, "caution": "Some of these results are doubtful; see the notes after them.", "structure": {"cell": {"a": 6.647, "b": 6.594, "c": 6.746, "beta": 114.76}, "sites": [["Ir", "4e", 0.2287, 0.0007, 0.21], ["Sb", "4e", 0.1555, 0.6372, 0.3225], ["Sb", "4e", 0.3505, 0.1338, 0.6223]], "relaxed_in": "r²SCAN", "starting_structure": "a calculated one from the Materials Project"}, "values": {"host_band_gap_eV": 0.76, "stable_charges": [0, -1, -2], "further_charges_may_be_stable": true, "transition_levels": [{"charges": "0/-1", "above_valence_band_eV": null, "below_conduction_band_eV": null}, {"charges": "-1/-2", "above_valence_band_eV": null, "below_conduction_band_eV": null}]}, "ground_state": {"method": "r²SCAN", "program": "our DFT code", "energy_above_hull_meV_per_atom": 0, "magnetic_order": "none"}, "notes_on_the_results": {"notes": ["Charges from +3 to −3 were calculated, in a supercell of 48 atoms whose images lie 9.8 Å apart. There, at one mean-value k-point, away from Γ, VASP relaxed 21 defect structures with PBEsol, and then, with r²SCAN, the best at each charge that the defect held. A relaxation stops, often at its first step in the second functional, once it is predicted to gain under 4 meV more in the first or 8 meV in the second, and that gain is counted. One that runs out of steps may have up to 50 meV left. The size correction (after Kumagai and Oba) uses a static permittivity of 29 to 31 by axis. Of two sites it is on the one that is lowest at a charge of +1, by 0.01 eV in PBEsol. Its other charges were started only there, and on another site its levels may differ.", "VASP then ran HSE06 on five of the defect's structures and on the perfect cell, with the atoms held. Those are the states that were stable in r²SCAN or might become so, and the hybrid hasn't tested any other charge. The valence-band top is the perfect cell's highest level, moved by HSE06's own step from its k-point to the true top, and the gap of 0.8 eV is HSE06's by our DFT code. These values leave out spin–orbit coupling, which widens the ground state's gap by 0.04 eV. The step from the perfect cell's highest filled level to the valence-band top is 0.16 eV, by two HSE06 runs in our DFT code on r²SCAN's structures: the perfect supercell at its one k-point, and the crystal's own cell on a k-mesh. Having only one k-point shifts that level, usually downwards through the exact exchange, and counting the step from it cancels that error.", "A carrier is widely spread in the hybrid. In so small a cell its exchange with itself and the size correction then make its level too deep, so that isn't settled.", "A charge of +1 or −3 isn't counted, since its last carriers are probably the band's own, which only so small a cell holds near the defect.", "As the Fermi level rises through the gap, the defect's charge seems to go from +1 to 0, then −1, then −2, then −3.", "At a charge of +1, its 3 nearest Ir (at first 2.69 Å away) move about 0.1 Å outwards, and its nearest Sb (at first 2.86 Å away) moves about 0.15 Å inwards. At a charge of 0, with one unpaired electron and 48% of the atoms' spin on one Ir, its 3 nearest Ir (at first 2.69 Å away) move about 0.1 Å outwards, and its nearest Sb (at first 2.86 Å away) moves about 0.2 Å inwards. At a charge of −1, its 3 nearest Ir (at first 2.69 Å away) move about 0.1 Å outwards, and its nearest Sb (at first 2.86 Å away) moves about 0.25 Å inwards. At a charge of −2, with one unpaired electron and 35% of the atoms' spin on one Ir, its 3 nearest Ir (at first 2.69 Å away) move about 0.1 Å outwards, and its nearest Sb (at first 2.86 Å away) moves about 0.3 Å inwards. At a charge of −3, its 3 nearest Ir (at first 2.69 Å away) move about 0.1 Å outwards, and its nearest Sb (at first 2.86 Å away) moves about 0.35 Å inwards.", "Where a closed shell's last filled and first empty orbitals lay close in energy and were at least partly localised, our DFT code relaxed it in r²SCAN both without spin and as a triplet. For the charge of +1, where they lay 0.30 eV apart, the triplet puts a hole into the valence band, and so isn't counted as a state of the defect; its total energy is 0.18 eV higher than the closed shell's. For the charge of −1, where they lay 0.25 eV apart, the triplet lies 0.11 eV higher than the closed shell. So the spin at −1 is unsure in r²SCAN. For the charge of −3, where they lay 0.33 eV apart, the triplet puts an electron into the conduction band, and so isn't counted as a state of the defect; its total energy is 0.19 eV higher than the closed shell's. Our DFT code then ran HSE06 on both spins, each held at its own structure in r²SCAN. In HSE06 the triplet at +1 puts a carrier into a band. At the closed shell's structure instead, the triplet puts a carrier into a band. In HSE06 the triplet at −1 is 0.09 eV higher than the closed shell. That is too near for HSE06 to settle the spin. In HSE06 the triplet at −3 puts a carrier into a band. At the closed shell's structure instead, the triplet puts a carrier into a band. No state with opposed spins and no net moment was sought.", "At a charge of +1 a carrier has a wide orbital, which in so small a cell gains up to 0.12 eV too much by exchange with itself, so it may be bound that much less.", "That near the conduction-band bottom, and at so high a charge, (−1/−2) and (−2/−3) may not lie in the gap at all, given the error of the correction for the cell's size.", "The study in r²SCAN has these doubts, which the hybrid hasn't tested. A separate search, for the crystal's doping limits, found this defect lower, with a formation energy at the valence-band top of 3.03 eV at a charge of −1, though perhaps on another site. So a stable charge or a level may be missing or wrong here.", "The charge −1 is stable by only 0.08 eV, which is within this method's error, so it may not be stable at all.", "At some charges this defect may have a lower structure than the one that is described here, on this site or another. So the values that this is likeliest to change aren't given, and the others are for the structures that were found.", "The remaining notes are on the crystal's structure and ground state.", "An estimate puts this formula's other structure higher. It rests on a stored DFT result in ABINIT's r²SCAN, shifted by a fit to the scale of our DFT code's r²SCAN. Only the shift depends on a structure that a learned potential relaxed.", "Without spin–orbit coupling, a narrow gap in r²SCAN of a compound of Sb, Te, Hg or Tl can be too wide as well as too narrow."]}, "run_times": {"this_property": ["Our DFT code, r²SCAN single point (12 atoms, 32 k-points): 9 s on 4 vCPUs (AMD EPYC).", "Our DFT code, HSE06 single point with band energies (12 atoms, 64 k-points, bands at 8 k-points): 5.0 min on 16 vCPUs (AMD EPYC).", "Our DFT code, r²SCAN single point with band energies (12 atoms, 72 k-points, bands at 4 k-points): 14 s on 4 vCPUs (AMD EPYC).", "Our DFT code, r²SCAN DFPT Γ-point phonons, permittivity and Born charges with their ground state (12 atoms, 96 k-points, 288-point k-mesh for the density and further k-points of its own for the field's response): 4.4 min on 16 vCPUs (AMD EPYC).", "pydefect, finite-size charge corrections, 36 runs: 2 to 3 s each on 4 vCPUs, summing to 88 s.", "Our DFT code, r²SCAN relaxation of a supercell's atoms, to compare its spins, 6 runs (47 atoms, 1 k-point): from 1.9 min (3 steps) to 14 min (spin-polarised, 5 steps) on 4 vCPUs (Intel Xeon), summing to 42 min.", "Our DFT code, HSE06 single point of a supercell, to compare its spins, 8 runs (47 atoms, 1 k-point): from 65 s to 5.7 min (spin-polarised) on 4 vCPUs (Intel Xeon), summing to 22 min.", "Our DFT code, HSE06 single point of the perfect supercell for the step to the valence-band top (48 atoms, 1 k-point): 32 s on 16 vCPUs (Intel Xeon).", "Our DFT code, HSE06 single point with band edges for the step to the valence-band top (12 atoms, 64 k-points): 44 s on 16 vCPUs (Intel Xeon).", "Its runs, timed or not, include those on the perfect crystal, and the semilocal search for the defect's structures."]}}